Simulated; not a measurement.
{"molecule": "MoCp2H2", "what": "The cross section and rate for the ionisation of bis(cyclopentadienyl)dihydridomolybdenum by electrons, with its polarisability, in the gas", "formula": "C10H12Mo", "ligands": {"Cp": "cyclopentadienyl"}, "about": "Each species is calculated as one molecule in vacuum, in its lowest form found. Molecules are chosen to fill series, and some have never been made.", "series": ["The ions of MCp2H2, in the gas", "The ions of MoH2X2, in the gas", "The ions of MoCp2X2, in the gas", "The ions of MoCpₙH2, in the gas", "The ions of MoCp2Hₙ, in the gas"], "method": {"structure": "The lowest form found of the neutral, a singlet, from starts that the learned potential OrbMol-v2 proposed. It was relaxed in ωB97X-D3(BJ), in PySCF.", "cross_section": "The binary-encounter-Bethe (BEB) model of Kim and Rudd (Phys. Rev. A 50, 3954), a formula with no fitted constant, on the binding and kinetic energies of Hartree–Fock orbitals from PySCF 2.15.1. Those are in def2-TZVP. The level with the largest share (98%) of the orbital that ωB97X-D3(BJ)'s ion lacks is moved to ωB97M-V's vertical ionisation energy, as is any that lies above that, and the others keep Hartree–Fock's energies, which are often too deep. The rates depend strongly on those levels, so they're rougher than the peak. It's the total over all the ions that a collision gives, but leaves out excitation followed by autoionisation. Orbitals of like energies are listed together. Atoms beyond Ne have that basis uncontracted, and SBKJC core potentials, after Huo and Kim (Chem. Phys. Lett. 319, 576). Ionisation from those cores is left out.", "on_G₀W₀'s_levels": "The same sum, on ωB97X-D3(BJ)'s orbitals in that basis, with their binding energies from PySCF's G₀W₀ (density-fitted, by analytic continuation), and with no level moved. Each estimates a band of the photoelectron spectrum, without spin–orbit coupling, though beyond about 20 eV a real band often breaks up into satellites. Levels that DFT puts deeper than 40 eV only keep DFT's energies, and are marked so. A level's make-up is Löwdin's, in the free atoms' orbitals.", "dipole_and_polarisability": "ωB97M-V without its VV10 term, in PySCF, with all electrons in x2c-TZVPPall and diffuse functions. The polarisability is the electronic part alone, from the dipole in small static fields."}, "checks_against_measurements": ["On 1 measured peak cross section of a transition metal's compound, BEB on Hartree–Fock's levels is off by 0.30 Å² (2.0%), but that is too few to judge. BEB on G₀W₀'s levels is off by 9.7%.", "The rates, and the cross sections away from the peak, aren't checked.", "On 23 measured first photoelectron bands of transition metals' compounds (mostly closed shells), G₀W₀ is off by a mean of 0.25 eV (2.6%) and at most 0.7 eV, which passes the limit of 5% that was set beforehand. Their deeper levels aren't checked.", "On 16 measured polarisabilities (of hydrides, halides, three metallocenes and OsO4), ωB97M-V is off by a mean of 0.31 Å³ (3.6%), which passes the limit of 6% that was set beforehand, as do its trends. It had no case like this one, so this counts as unchecked."], "vertical_ionisation_energy_eV": {"ωB97M-V": 6.32, "PBE0-D3(BJ)": 6.27, "r²SCAN-D4": 6.29, "B2GP-PLYP-D3(BJ)": 6.38}, "Hartree–Fock_orbitals_[binding_eV,kinetic_eV,electrons]": [[7.7, 45.9, 2, "moved to the ionisation energy"], [9.1, 31.4, 2], [9.7, 32.6, 2], [9.9, 33.8, 2], [10.1, 33.3, 2], [10.3, 27.6, 2], [10.7, 25.0, 2], [13.6, 29.3, 2], [14.5, 36.6, 8], [15.4, 33.5, 8], [15.6, 24.2, 2], [19.3, 26.7, 2], [19.7, 25.7, 2], [20.3, 35.9, 6], [20.6, 35.0, 2], [26.4, 41.4, 8], [31.7, 40.5, 2], [32.3, 37.7, 2], [49.9, 49.3, 6], [81.1, 32.8, 2], [305.9, 435.9, 20]], "BEB_cross_section_Å²": {"8 eV": 0.514, "10 eV": 1.28, "12 eV": 3.28, "15 eV": 6.34, "20 eV": 12.1, "30 eV": 20.5, "50 eV": 27.2, "70 eV": 28.5, "100 eV": 27.5, "200 eV": 21.6, "500 eV": 12.6, "1000 eV": 7.64}, "its_peak": {"eV": 71, "Å²": 28.5}, "BEB_rate_coefficient_for_Maxwellian_electrons_m³_per_s": {"kT = 2 eV": {"value": 2e-15, "with_the_methods'_highest_and_lowest_ionisation_energies": [1.9e-15, 2e-15]}, "kT = 3 eV": {"value": 1e-14, "with_the_methods'_highest_and_lowest_ionisation_energies": [1e-14, 1.1e-14]}, "kT = 5 eV": {"value": 5.1e-14, "with_the_methods'_highest_and_lowest_ionisation_energies": [5e-14, 5.1e-14]}, "kT = 10 eV": {"value": 2.2e-13, "with_the_methods'_highest_and_lowest_ionisation_energies": [2.2e-13, 2.2e-13]}}, "on_G₀W₀'s_levels": {"G₀W₀_levels_[binding_eV,kinetic_eV,electrons,make-up]": [[6.2, 44.3, 2, "79% Mo 4d"], [8.8, 33.2, 2, "86% C 2p"], [9.3, 34.1, 2, "79% C 2p"], [9.4, 29.3, 2, "44% H 1s, 40% Mo 4d"], [9.7, 36.0, 4, "72% C 2p, 25% Mo 4d"], [9.8, 26.0, 2, "56% H 1s, 23% Mo 4d"], [12.4, 30.5, 2, "92% C 2p"], [13.2, 37.1, 8, "78% C 2p"], [13.9, 24.7, 2, "83% C 2p"], [13.9, 34.3, 8, "68% C 2p, 26% H 1s"], [17.6, 26.7, 4, "54% C 2p, 30% H 1s"], [18.0, 36.5, 8, "48% C 2p, 26% C 2s"], [22.6, 42.2, 8, "54% C 2s, 29% C 2p"], [26.9, 39.7, 4, "62% C 2s, 24% C 2p"], [44.0, 49.6, 4, "96% Mo 4p", "DFT's"], [45.0, 48.8, 2, "94% Mo 4p", "DFT's"], [71.4, 33.0, 2, "93% Mo 4s", "DFT's"], [280.0, 435.4, 20, "99% C 1s", "DFT's"]], "BEB_cross_section_Å²": {"8 eV": 0.579, "10 eV": 1.69, "12 eV": 4.03, "15 eV": 8.05, "20 eV": 15.0, "30 eV": 24.4, "50 eV": 31.5, "70 eV": 32.6, "100 eV": 31.2, "200 eV": 24.3, "500 eV": 14.1, "1000 eV": 8.47}, "its_peak": {"eV": 68, "Å²": 32.6}, "BEB_rate_coefficient_for_Maxwellian_electrons_m³_per_s": {"kT = 2 eV": 2.4e-15, "kT = 3 eV": 1.3e-14, "kT = 5 eV": 6.2e-14, "kT = 10 eV": 2.6e-13}, "agreement": "Its first level, at 6.22 eV, is 2% below ωB97M-V's vertical ionisation energy. Its peak is 14% above that on Hartree–Fock's levels, and its rate at kT = 3 eV is 23% above theirs."}, "in_ωB97M-V": {"dipole_moment_D": 1.4, "mean_polarisability_Å³": 20.5}, "atoms_in_ωB97X-D3(BJ)_Å": "Mo 0.000 0.000 0.000; C -1.648 1.551 -0.051; C -1.591 0.933 1.243; C -0.334 1.255 1.854; C 0.373 2.083 0.935; C -0.427 2.263 -0.224; H -2.482 1.532 -0.749; H -2.388 0.351 1.702; H 0.001 0.973 2.850; H 1.365 2.503 1.091; H -0.148 2.843 -1.101; C -1.029 -1.928 0.409; C 0.317 -2.057 0.889; C 1.171 -1.980 -0.248; C 0.371 -1.799 -1.407; C -0.998 -1.760 -1.015; H -1.928 -1.991 1.020; H 0.631 -2.237 1.915; H 2.257 -2.042 -0.232; H 0.744 -1.699 -2.424; H -1.852 -1.675 -1.683; H 0.497 0.536 -1.504; H 1.642 0.276 0.158", "run_times": ["ωB97X-D3(BJ) relaxations of a neutral species, with its vibrations, and its single points in four functionals and with spin–orbit coupling, and its ions at that structure, its Hartree–Fock orbitals and its dipole in small fields, in PySCF (23 atoms): 1,473 s on 16 vCPUs (AMD EPYC).", "ωB97X-D3(BJ) single points of a neutral and its cation, with the neutral's Hartree–Fock orbitals and G0W0 levels, in PySCF (23 atoms): 173 s on 16 vCPUs (AMD EPYC)."]}